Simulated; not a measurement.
{"formula": "Sc8Ni2Al", "space_group": "C2/m", "property": "Bader charges", "method": {"name": "r²SCAN, with Bader's analysis of the density", "program": "our DFT code", "known_error": "In our tests on over 100 crystals, our DFT code's and VASP's mean charges of an element differed by 0.01 e in the median, and by about 0.3 e at most, in perchlorates, where our DFT code's match a calculation with all the electrons."}, "notes": ["Sites are numbered by element in the order of the structure's list, and are given only where an element's atoms differ by 0.05 e or more.", "A Bader charge is not an oxidation state: in a salt it's usually smaller, and in an alloy it also counts how the atoms share the space.", "Our own script averages the atoms' charges, and gives any maximum of the density on a bond between two like atoms of a non-metal or metalloid to those atoms.", "Electrons between the atoms, as in an electride, count as an atom's unless the density has a maximum there.", "The remaining notes are on the crystal's structure and ground state.", "r²SCAN can give a metal moments that are too large, or that the real one lacks, and can choose the wrong order."], "values": {"mean_charges_e": {"Sc": 0.9, "Ni": -2.59, "Al": -2.02}, "charges_of_unlike_sites_e": {"Sc1": 1.23, "Sc2": 1.08, "Sc3": 0.92, "Sc4": 0.37}, "mean_basin_volumes_Å3": {"Sc": 17.3, "Ni": 28.6, "Al": 36.0}}, "structure": {"cell": {"a": 16.444, "b": 3.299, "c": 8.665, "beta": 99.84}, "sites": [["Sc", "4i", 0.1605, 0, 0.5129], ["Sc", "4i", 0.1755, 0, 0.8913], ["Sc", "4i", 0.3616, 0, 0.8147], ["Sc", "4i", 0.4732, 0, 0.3105], ["Ni", "4i", 0.2603, 0, 0.277], ["Al", "2a", 0, 0, 0]], "relaxed_in": "r²SCAN", "starting_structure": "a calculated one from the Alexandria database"}, "ground_state": {"method": "r²SCAN", "program": "our DFT code", "energy_above_hull_meV_per_atom": 74, "magnetic_order": "antiferromagnetic"}, "run_times": {"this_property": ["Our DFT code, r²SCAN single point with Bader charges (22 atoms, 240 k-points, spin-polarised): 1.7 min on 16 vCPUs (AMD EPYC)."]}}